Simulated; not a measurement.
{"formula": "OsSb2", "space_group": "Pnnm", "property": "relaxed structure and ground state", "method": {"name": "revTPSS", "program": "VASP 6.6.1", "in_general": "The crystal is relaxed with density functional theory in VASP, a plane-wave PAW code, using revTPSS, a meta-GGA functional, with spin. DFT starts from a learned potential's guess (PET-MAD or PET-OMat) where that lies near the starting structure, and from the starting structure too where the guess goes far. A few collinear magnetic orders are tried wherever a moment survives, and the relaxation keeps the starting symmetry unless such an order lowers it. All this is at 0 K, for perfectly ordered crystals, without zero-point energy, spin–orbit coupling, a Hubbard U or long-range dispersion forces. VASP gives the energies, forces and stresses, and our own optimiser moves the atoms and the cell, with the stress corrected for the finite cutoff.", "caveats": ["In our tests this functional took one or more elements, which it isn't run on, to energies that seem too low by over 0.1 eV per atom. A compound could do the same."]}, "structure": {"cell": {"a": 5.963, "b": 6.695, "c": 3.186}, "sites": [["Os", "2a", 0, 0, 0], ["Sb", "4g", 0.1806, 0.3573, 0]], "relaxed_in": "revTPSS", "starting_structure": "a measured one from the Crystallography Open Database", "before_relaxation": {"space_group": "Pnnm", "cell": {"a": 5.938, "b": 6.696, "c": 3.204}, "sites": [["Os", "2a", 0, 0, 0], ["Sb", "4g", 0.1804, 0.3589, 0]]}}, "values": {"volume_Å3_per_atom": 21.2, "density_g_per_cm3": 11.32, "formation_energy_eV_per_atom": -0.022, "band_gap_eV": 0.33, "least_direct_gap_eV": 0.82, "magnetic_order": "none"}, "measured": ["Measured at 298 K: a = 5.938 Å, b = 6.696 Å and c = 3.204 Å (Bugaris et al., Inorganic Chemistry, 2014; COD 4340967). The relaxed volume is 0.2% smaller. In the measured cell, the relaxed fractional coordinates put every atom within 0.02 Å of its measured place."], "notes_on_the_results": {"notes": ["Relaxed OsSb₂: space group Pnnm, 6 atoms in the primitive cell, 21.20 Å³ per atom, 11.32 g/cm³", "Neighbours: Os has 6 Sb (2 at 2.62 and 4 at 2.66 Å) and 2 Os at 3.19 Å. Sb has 3 Os (1 at 2.62 and 2 at 2.66 Å) and 3 Sb (1 at 2.88 and 2 at 3.19 Å).", "Formation energy: −0.022 eV per atom, from hcp Os (space group P6_3/mmc) and rhombohedral Sb (space group R-3m).", "Magnetism: no moments survive from a start with parallel spins.", "Band gap (revTPSS): 0.33 eV, indirect, from the zone-boundary point k = (0.5, 0.5, 0.5) to a point near k = (0, 0, 0.25). The least direct gap is 0.82 eV, at a point near k = (0, 0.29, 0.25). Here k is in the reciprocal axes of the conventional cell."]}, "run_times": {"this_calculation": ["VASP, revTPSS single point, 3 runs (6 atoms): from 4.0 min (192 k-points) to 89 min (32 k-points, spin-polarised, light settings) on 4 vCPUs, summing to 98 min.", "The learned potential PET-OMat, finite-difference Hessian to precondition DFT's relaxation, 2 runs (6 atoms): 10 to 12 s each on 4 vCPUs (AMD EPYC).", "VASP, revTPSS relaxation (6 atoms, 72 k-points, 5 steps): 6.8 min on 4 vCPUs (AMD EPYC).", "VASP, revTPSS relaxation (6 atoms, 168 k-points, 3 steps): 4.5 min on 16 vCPUs (Intel Xeon).", "VASP, revTPSS single point with band energies (6 atoms, 168 k-points, bands at 209 k-points): 6.0 min on 16 vCPUs (AMD EPYC).", "Together these used 9.8 vCPU-hours."]}}